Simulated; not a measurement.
{"formula": "La2NbRh4As3", "space_group": "P-4m2", "property": "electric field gradients and quadrupole couplings", "method": {"name": "r²SCAN", "program": "dft", "known_error": "In our tests on 74 crystals, 83 quadrupole couplings of various elements lay typically 10% from the measured ones, and within 25% four times in five, though small ones can be far off."}, "notes": ["The gradients are for atoms at rest. Vzz is the tensor's principal value of largest size. A coupling is the size of eQVzz/h, for the isotope's tabulated quadrupole moment Q (Stone, IAEA, INDC(NDS)-0833, 2021). A site's number counts its element's sites in the structure's order."], "caution": "Some of these results are doubtful; see the notes after them.", "structure": {"cell": {"a": 4.21, "c": 10.602}, "sites": [["La", "2g", 0, 0.5, 0.2587], ["Nb", "1a", 0, 0, 0], ["Rh", "1c", 0.5, 0.5, 0.5], ["Rh", "1d", 0, 0, 0.5], ["Rh", "2g", 0, 0.5, 0.867], ["As", "1b", 0.5, 0.5, 0], ["As", "2g", 0, 0.5, 0.6343]], "relaxed_in": "r²SCAN", "starting_structure": "a calculated one from the Alexandria database"}, "values": {"sites": {"La": {"Vzz_1e21_V_per_m2": -2.56, "asymmetry": 1.0, "isotope": "139La", "quadrupole_coupling_size_MHz": 12.8, "highest_NQR_line_MHz": 2.44}, "Nb": {"Vzz_1e21_V_per_m2": 1.75, "asymmetry": 0.0, "isotope": "93Nb", "quadrupole_coupling_size_MHz": 13.5, "highest_NQR_line_MHz": 2.26}, "Rh1": {"Vzz_1e21_V_per_m2": -4.5, "asymmetry": 0.0}, "Rh2": {"Vzz_1e21_V_per_m2": -2.84, "asymmetry": 0.0}, "Rh3": {"Vzz_1e21_V_per_m2": 11.1, "asymmetry": 0.38}, "As1": {"Vzz_1e21_V_per_m2": 1.69, "asymmetry": 0.0, "Vzz_axis": "along c", "isotope": "75As", "quadrupole_coupling_size_MHz": 12.7, "highest_NQR_line_MHz": 6.37}, "As2": {"Vzz_1e21_V_per_m2": -3.63, "asymmetry": 0.07, "Vzz_axis": "along c (towards a neighbouring Rh)", "isotope": "75As", "quadrupole_coupling_size_MHz": 27.3, "highest_NQR_line_MHz": 13.6}}}, "ground_state": {"method": "r²SCAN", "program": "dft", "energy_above_hull_meV_per_atom": 93, "magnetic_order": "none"}, "notes_on_the_results": {"notes": ["By Löwdin's projections, As1's p orbital along the axis of Vzz holds 1.21 electrons, and the two across it 1.25 each on average; As2's p orbital along the axis of Vzz holds 1.23 electrons, and the two across it 1.18 each on average. These counts move charge from anions to cations, so they compare only between sites with like neighbours, and to about 0.03 electron. In our tests an imbalance of under 0.2 electron followed the gradient poorly.", "At La, Nb, Rh1, Rh2 and Rh3, a coarser mesh of k-points may change the gradient by up to a quarter, or by 0.04 × 10²¹ V/m² where it is small.", "Where the asymmetry is near 1, Vzz's sign and axis say little."]}, "run_times": {"this_property": ["r²SCAN single point with electric field gradients (10 atoms, 2,250 k-points): 24 s on 16 vCPUs (AMD EPYC).", "r²SCAN single point with electric field gradients (10 atoms, 968 k-points): 1.9 min on 4 vCPUs (Intel Xeon).", "r²SCAN single point (10 atoms, 486 k-points): 85 s on 4 vCPUs (Intel Xeon).", "Together these used 20 vCPU-minutes."]}}